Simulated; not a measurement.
{"formula": "TaW", "space_group": "Cm", "property": "Bader charges", "method": {"name": "r²SCAN, with Bader's analysis of the density", "program": "our DFT code", "known_error": "In our tests on over 100 crystals, our DFT code's and VASP's mean charges of an element differed by 0.01 e in the median, and by about 0.3 e at most, in perchlorates, where our DFT code's match a calculation with all the electrons."}, "notes": ["Sites are numbered by element in the order of the structure's list, and are given only where an element's atoms differ by 0.05 e or more.", "A Bader charge is not an oxidation state: in a salt it's usually smaller, and in an alloy it also counts how the atoms share the space.", "Our own script averages the atoms' charges, and gives any maximum of the density on a bond between two like atoms of a non-metal or metalloid to those atoms.", "Electrons between the atoms, as in an electride, count as an atom's unless the density has a maximum there.", "The values leave out spin–orbit coupling."], "structure": {"cell": {"a": 10.266, "b": 3.217, "c": 6.451, "beta": 108.47}, "sites": [["Ta", "2a", 0, 0, 0], ["Ta", "2a", 0.0006, 0, 0.4938], ["Ta", "2a", 0.3249, 0, 0.659], ["W", "2a", 0.3265, 0, 0.1595], ["W", "2a", 0.6661, 0, 0.8334], ["W", "2a", 0.6676, 0, 0.3266]], "relaxed_in": "r²SCAN", "starting_structure": "a calculated one from the Alexandria database"}, "values": {"mean_charges_e": {"Ta": 0.53, "W": -0.53}, "charges_of_unlike_sites_e": {"Ta1": 0.58, "Ta2": 0.56, "Ta3": 0.44, "W1": -0.43, "W2": -0.6, "W3": -0.55}, "mean_basin_volumes_Å3": {"Ta": 15.5, "W": 18.2}}, "ground_state": {"method": "r²SCAN", "program": "our DFT code", "energy_above_hull_meV_per_atom": 13, "magnetic_order": "none"}, "notes_on_the_results": {"notes": ["The remaining notes are on the crystal's structure and ground state.", "The crystal lies 13 meV per atom above another structure of this formula, one from OQMD in space group Imma."]}, "run_times": {"this_property": ["Our DFT code, r²SCAN single point with Bader charges (6 atoms, 972 k-points): 1.8 min on 4 vCPUs (AMD EPYC)."]}}